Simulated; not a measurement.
{"formula": "C8H22N2O7", "space_group": "P2_1", "property": "electric field gradients and quadrupole couplings", "method": {"name": "r²SCAN+rVV10", "program": "dft", "known_error": "In our tests on 74 crystals, 83 quadrupole couplings of various elements lay typically 10% from the measured ones, and within 25% four times in five, though small ones can be far off."}, "notes": ["The gradients are for atoms at rest. Vzz is the tensor's principal value of largest size. A coupling is the size of eQVzz/h, for the isotope's tabulated quadrupole moment Q (Stone, IAEA, INDC(NDS)-0833, 2021). A site's number counts its element's sites in the structure's order.", "Our tests had no ²H, and no ¹⁴N in a molecule. Where water or a CH₃, NH₃ or NH₄ group turns, a measured coupling is an average, and can be far smaller.", "The remaining notes are on the crystal's structure and ground state.", "In a crystal of molecules, the gap in r²SCAN+rVV10 was typically 35 to 45% narrower than by G₀W₀ in our tests."], "caution": "Some of these results are doubtful; see the notes after them.", "values": {"sites": {"C1": {"Vzz_1e21_V_per_m2": 1.08, "asymmetry": 0.52}, "C2": {"Vzz_1e21_V_per_m2": 3.54, "asymmetry": 0.4}, "C3": {"Vzz_1e21_V_per_m2": 0.64, "asymmetry": 0.34}, "C4": {"Vzz_1e21_V_per_m2": 0.84, "asymmetry": 0.47}, "C5": {"Vzz_1e21_V_per_m2": 3.34, "asymmetry": 0.31}, "C6": {"Vzz_1e21_V_per_m2": 3.6, "asymmetry": 0.38}, "C7": {"Vzz_1e21_V_per_m2": 3.02, "asymmetry": 0.38}, "C8": {"Vzz_1e21_V_per_m2": 3.88, "asymmetry": 0.27}, "H1": {"Vzz_1e21_V_per_m2": 2.46, "asymmetry": 0.07, "isotope": "2H", "quadrupole_coupling_size_MHz": 0.17, "highest_NQR_line_MHz": 0.131}, "H2": {"Vzz_1e21_V_per_m2": 3.17, "asymmetry": 0.04, "isotope": "2H", "quadrupole_coupling_size_MHz": 0.219, "highest_NQR_line_MHz": 0.166}, "H3": {"Vzz_1e21_V_per_m2": 2.83, "asymmetry": 0.02, "isotope": "2H", "quadrupole_coupling_size_MHz": 0.196, "highest_NQR_line_MHz": 0.148}, "H4": {"Vzz_1e21_V_per_m2": 2.67, "asymmetry": 0.07, "isotope": "2H", "quadrupole_coupling_size_MHz": 0.185, "highest_NQR_line_MHz": 0.142}, "H5": {"Vzz_1e21_V_per_m2": 2.85, "asymmetry": 0.03, "isotope": "2H", "quadrupole_coupling_size_MHz": 0.197, "highest_NQR_line_MHz": 0.149}, "H6": {"Vzz_1e21_V_per_m2": 2.78, "asymmetry": 0.03, "isotope": "2H", "quadrupole_coupling_size_MHz": 0.192, "highest_NQR_line_MHz": 0.146}, "H7": {"Vzz_1e21_V_per_m2": 2.78, "asymmetry": 0.06, "isotope": "2H", "quadrupole_coupling_size_MHz": 0.192, "highest_NQR_line_MHz": 0.147}, "H8": {"Vzz_1e21_V_per_m2": 2.25, "asymmetry": 0.05, "isotope": "2H", "quadrupole_coupling_size_MHz": 0.155, "highest_NQR_line_MHz": 0.118}, "H9": {"Vzz_1e21_V_per_m2": 2.7, "asymmetry": 0.08, "isotope": "2H", "quadrupole_coupling_size_MHz": 0.186, "highest_NQR_line_MHz": 0.143}, "H10": {"Vzz_1e21_V_per_m2": 2.11, "asymmetry": 0.05, "isotope": "2H", "quadrupole_coupling_size_MHz": 0.146, "highest_NQR_line_MHz": 0.111}, "H11": {"Vzz_1e21_V_per_m2": 3.2, "asymmetry": 0.12, "isotope": "2H", "quadrupole_coupling_size_MHz": 0.221, "highest_NQR_line_MHz": 0.172}, "H12": {"Vzz_1e21_V_per_m2": 2.66, "asymmetry": 0.03, "isotope": "2H", "quadrupole_coupling_size_MHz": 0.184, "highest_NQR_line_MHz": 0.139}, "H13": {"Vzz_1e21_V_per_m2": 2.77, "asymmetry": 0.03, "isotope": "2H", "quadrupole_coupling_size_MHz": 0.191, "highest_NQR_line_MHz": 0.145}, "H14": {"Vzz_1e21_V_per_m2": 3.68, "asymmetry": 0.13, "isotope": "2H", "quadrupole_coupling_size_MHz": 0.255, "highest_NQR_line_MHz": 0.199}, "H15": {"Vzz_1e21_V_per_m2": 2.78, "asymmetry": 0.04, "isotope": "2H", "quadrupole_coupling_size_MHz": 0.192, "highest_NQR_line_MHz": 0.146}, "H16": {"Vzz_1e21_V_per_m2": 3.37, "asymmetry": 0.13, "isotope": "2H", "quadrupole_coupling_size_MHz": 0.233, "highest_NQR_line_MHz": 0.182}, "H17": {"Vzz_1e21_V_per_m2": 2.55, "asymmetry": 0.07, "isotope": "2H", "quadrupole_coupling_size_MHz": 0.176, "highest_NQR_line_MHz": 0.135}, "H18": {"Vzz_1e21_V_per_m2": 3.53, "asymmetry": 0.12, "isotope": "2H", "quadrupole_coupling_size_MHz": 0.244, "highest_NQR_line_MHz": 0.19}, "H19": {"Vzz_1e21_V_per_m2": 3.38, "asymmetry": 0.19, "isotope": "2H", "quadrupole_coupling_size_MHz": 0.233, "highest_NQR_line_MHz": 0.186}, "H20": {"Vzz_1e21_V_per_m2": 3.53, "asymmetry": 0.11, "isotope": "2H", "quadrupole_coupling_size_MHz": 0.244, "highest_NQR_line_MHz": 0.19}, "H21": {"Vzz_1e21_V_per_m2": 3.38, "asymmetry": 0.16, "isotope": "2H", "quadrupole_coupling_size_MHz": 0.234, "highest_NQR_line_MHz": 0.185}, "H22": {"Vzz_1e21_V_per_m2": 3.74, "asymmetry": 0.11, "isotope": "2H", "quadrupole_coupling_size_MHz": 0.258, "highest_NQR_line_MHz": 0.201}, "O1": {"Vzz_1e21_V_per_m2": -13.7, "asymmetry": 0.77, "isotope": "17O", "quadrupole_coupling_size_MHz": 8.45, "highest_NQR_line_MHz": 2.32}, "O2": {"Vzz_1e21_V_per_m2": -14.2, "asymmetry": 0.46, "isotope": "17O", "quadrupole_coupling_size_MHz": 8.77, "highest_NQR_line_MHz": 2.54}, "O3": {"Vzz_1e21_V_per_m2": -12.7, "asymmetry": 0.83, "isotope": "17O", "quadrupole_coupling_size_MHz": 7.88, "highest_NQR_line_MHz": 2.14}, "O4": {"Vzz_1e21_V_per_m2": -14.1, "asymmetry": 0.34, "isotope": "17O", "quadrupole_coupling_size_MHz": 8.74, "highest_NQR_line_MHz": 2.57}, "O5": {"Vzz_1e21_V_per_m2": -13.0, "asymmetry": 0.88, "isotope": "17O", "quadrupole_coupling_size_MHz": 8.03, "highest_NQR_line_MHz": 2.17}, "O6": {"Vzz_1e21_V_per_m2": -11.7, "asymmetry": 0.73, "isotope": "17O", "quadrupole_coupling_size_MHz": 7.22, "highest_NQR_line_MHz": 2.0}, "O7": {"Vzz_1e21_V_per_m2": -16.4, "asymmetry": 0.92, "isotope": "17O", "quadrupole_coupling_size_MHz": 10.2, "highest_NQR_line_MHz": 2.73}, "N1": {"Vzz_1e21_V_per_m2": 2.92, "asymmetry": 0.58, "Vzz_axis": "towards a neighbouring C", "isotope": "14N", "quadrupole_coupling_size_MHz": 1.44, "highest_NQR_line_MHz": 1.29}, "N2": {"Vzz_1e21_V_per_m2": -6.75, "asymmetry": 0.28, "Vzz_axis": "at 89° to the line to its nearest atom, an H", "isotope": "14N", "quadrupole_coupling_size_MHz": 3.33, "highest_NQR_line_MHz": 2.73}}}, "structure": {"cell": {"a": 4.695, "b": 15.624, "c": 8.568, "beta": 102.78}, "sites": [["C", "2a", 0.0168, 0, 0.1777], ["C", "2a", 0.0357, 0.3756, 0.0088], ["C", "2a", 0.067, 0.558, 0.9686], ["C", "2a", 0.0763, 0.5395, 0.6789], ["C", "2a", 0.1171, 0.4106, 0.86], ["C", "2a", 0.1897, 0.2563, 0.3118], ["C", "2a", 0.2023, 0.3535, 0.2962], ["C", "2a", 0.4472, 0.3916, 0.4248], ["H", "2a", -0.0056, 0.3796, 0.313], ["H", "2a", 0.0293, 0.2884, 0.7634], ["H", "2a", 0.0107, 0.123, 0.0622], ["H", "2a", -0.0025, 0.2325, 0.2263], ["H", "2a", 0.0453, 0.0986, 0.3543], ["H", "2a", 0.026, 0.037, 0.9317], ["H", "2a", 0.0306, 0.4979, 0.5744], ["H", "2a", 0.1392, 0.3574, 0.6418], ["H", "2a", 0.1665, 0.2406, 0.4326], ["H", "2a", 0.2124, 0.8617, 0.3293], ["H", "2a", 0.1284, 0.1247, 0.6526], ["H", "2a", 0.2546, 0.9914, 0.2074], ["H", "2a", 0.3045, 0.5607, 0.0107], ["H", "2a", 0.296, 0.6883, 0.5168], ["H", "2a", 0.3091, 0.5552, 0.7077], ["H", "2a", 0.3715, 0.652, 0.3641], ["H", "2a", 0.3544, 0.4137, 0.8771], ["H", "2a", 0.3389, 0.0449, 0.6773], ["H", "2a", 0.452, 0.3939, 0.1339], ["H", "2a", 0.3887, 0.1731, 0.8821], ["H", "2a", 0.4366, 0.2121, 0.1729], ["H", "2a", 0.4596, 0.7587, 0.0474], ["O", "2a", 0.2101, 0.6775, 0.4041], ["O", "2a", 0.2179, 0.8513, -0.0053], ["O", "2a", 0.3276, 0.1057, 0.7031], ["O", "2a", 0.3612, 0.9359, 0.6168], ["O", "2a", 0.3763, 0.2208, 0.9543], ["O", "2a", 0.4411, 0.3729, 0.5679], ["O", "2a", 0.4477, 0.2157, 0.2883], ["N", "2a", 0.008, 0.3506, 0.7252], ["N", "2a", 0.2454, 0.3781, 0.1406]], "relaxed_in": "r²SCAN+rVV10", "starting_structure": "a measured one from the Crystallography Open Database"}, "ground_state": {"method": "r²SCAN+rVV10", "program": "dft", "energy_above_hull_meV_per_atom": 88, "magnetic_order": "none"}, "notes_on_the_results": {"notes": ["By Löwdin's projections, N1's p orbital along the axis of Vzz holds 1.26 electrons, and the two across it 1.42 each on average; N2's p orbital along the axis of Vzz holds 1.57 electrons, and the two across it 1.24 each on average. These counts move charge from anions to cations, so they compare only between sites with like neighbours, and to about 0.03 electron. In our tests such counts followed large changes of a gradient, but not always those of about 10%.", "Where the asymmetry is near 1, Vzz's sign and axis say little.", "The remaining notes are on the crystal's structure and ground state.", "Its volume ends 6% smaller than in the measured structure from which it began. The calculation leaves out thermal and zero-point expansion."]}, "run_times": {"this_property": ["r²SCAN+rVV10 single point with electric field gradients (78 atoms, 72 k-points): 51 s on 16 vCPUs (Intel Xeon).", "r²SCAN+rVV10 single point (78 atoms, 72 k-points): 59 s on 16 vCPUs (Intel Xeon).", "Together these used 29 vCPU-minutes."]}}